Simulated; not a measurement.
{"formula": "Y2Rh5InB2", "space_group": "P4/mbm", "property": "orbital make-up of the electronic states", "method": {"name": "r²SCAN, with Löwdin's projections of the states", "program": "our DFT code", "known_error": "In our tests on 61 crystals, our DFT code and VASP agreed within 0.05 eV on a centre and 1 point on a share nine times in ten, but another choice of orbitals often changes a share by 10 to 60% of itself, and typically moves a centre by 0.1 eV, or by 0.3 for an early metal's d and 0.7 for a metal's p."}, "notes": ["Our DFT code projects the states on free atoms' orbitals, made orthogonal by Löwdin's method, and our own script averages over energy, so counts and shares are approximate.", "A shell's centre is the mean energy of the middle 80% of its filled states, over all its element's atoms, and its marks are the means around their 10% and 90% points. Its count includes its share of the bonds, so a formally empty shell has one too.", "Energies are from the Fermi level, and states are counted down to −12 eV, or −17 for Y 4d, In 5s, In 5p and B 2p. A shell may have gaps between its marks, so its centre is a mean and needn't be a level. Weight in a distant band can pull a mark far out, and the centre too.", "Densities of states are of both spins, and are converged to about 5%, except beside narrow peaks and in dips. Those at the Fermi level are averaged over about 0.1 eV, so beside a steep edge they take in its tail.", "The rest of the states lies in shells that aren't named, such as most elements' outer s, or in no orbital, as between the atoms. Most metals' empty p shells aren't projected on, so their neighbours' counts and shares take in part of that weight.", "The d shell of Y is wide enough to take in part of the neighbours' states, so its weight in the filled states and at the Fermi level can be too high.", "These states are calculated without spin–orbit coupling, which would split In 5p."], "structure": {"cell": {"a": 9.612, "c": 3.203}, "sites": [["Y", "4g", 0.176, 0.676, 0], ["Rh", "2c", 0, 0.5, 0.5], ["Rh", "8j", 0.0705, 0.2269, 0.5], ["In", "2a", 0, 0, 0], ["B", "4g", 0.3793, 0.8793, 0]], "relaxed_in": "r²SCAN", "starting_structure": "a calculated one from the Alexandria database"}, "values": {"filled_shells": {"Y 4d": {"electrons_per_atom": 2.0, "centre_eV": -3.1, "lower_mark_eV": -6.4, "upper_mark_eV": -0.8}, "Rh 4d": {"electrons_per_atom": 8.3, "centre_eV": -2.87, "lower_mark_eV": -5.1, "upper_mark_eV": -1.3}, "In 5s": {"electrons_per_atom": 1.0, "centre_eV": -6.5, "lower_mark_eV": -7.9, "upper_mark_eV": -3.8}, "In 5p": {"electrons_per_atom": 2.2, "centre_eV": -3.07, "lower_mark_eV": -6.2, "upper_mark_eV": -0.8}, "B 2p": {"electrons_per_atom": 2.4, "centre_eV": -4.09, "lower_mark_eV": -5.8, "upper_mark_eV": -1.1}}, "states_at_the_fermi_level_per_eV_per_atom": 0.31, "mean_states_per_eV_per_atom_in_ranges_from_the_fermi_level": {"−1.5 to 0 eV": 0.54, "−0.3 to 0 eV": 0.33, "0 to 0.3 eV": 0.25, "0 to 1.5 eV": 0.37}, "shares_at_the_fermi_level_percent": {"Rh 4d": 50, "Y 4d": 18, "B 2p": 10, "In 5p": 8, "the rest": 13}, "states_at_the_fermi_level_per_eV_per_atom_of_its_element": {"Y 4d": 0.29, "Rh 4d": 0.31, "In 5s": 0.016, "In 5p": 0.25, "B 2p": 0.16}}, "ground_state": {"method": "r²SCAN", "program": "our DFT code", "energy_above_hull_meV_per_atom": 0, "magnetic_order": "none"}, "notes_on_the_results": {"notes": ["Within 1.5 eV of the Fermi level the density of states, per eV and atom and averaged over about 0.1 eV, is highest (1.25) at the lower end of that range. Within 1.5 eV of the Fermi level it is lowest (0.20) at +0.30 eV."]}, "run_times": {"this_property": ["Our DFT code, r²SCAN single point with density of states (20 atoms, 176 k-points, 980-point k-mesh for the density of states): 56 s on 16 vCPUs (Intel Xeon)."]}}